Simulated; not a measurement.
{"material": "amorphous ScTaO₄ on GaAs", "family": "amorphous insulators on silicon, germanium and other cubic channels", "design": {"channel": "GaAs", "host": "Sc", "guest": "Ta", "share": 0.5, "nitrogen": 0}, "what": "one periodic stack of amorphous ScTaO₄ and GaAs(001), with two interfaces", "formula": "Ga48Sc21Ta21As40O96", "method": "A stack is periodic, with two abrupt interfaces on GaAs(001), and has no native oxide, interlayer, hydrogen or fixed charge. Both of the channel's faces end in Ga. The insulator has just enough extra anions to take the electrons of the faces' cut bonds. The insulator was melted and quenched between the faces by the learned potential PET-MAD, with every mass set to 25 u, under restraints that keep the channel whole, its back bonds free of anions, the anions apart and the film unpolarised. Then r²SCAN relaxed it for up to about eight steps at one k-point, with the channel's inner planes held, and lined up the two sides by the potentials at their atoms. The insulator's edges are medians over 6 cells of the glass alone, which PET-MAD quenched and r²SCAN relaxed. They are from PBE0 with 1/ε∞ of exact exchange, in one snapshot of PET-MAD's zero-point and 300 K vibrations. The channel's edges are HSE06's at r²SCAN's lattice, with the valence edge raised as spin–orbit coupling raises r²SCAN's. The code is our DFT code, but for the channel's lattice and spin–orbit shift and the glass's ε∞, which are VASP's.", "check_against_measurements": {"summary": "This method failed its check, against internal photoemission from one group on 12 channels and photoemission from seven groups on silicon. Between channels, a change in the insulator's conduction edge over the channel's valence edge was 0.68 eV off (root mean square), where 0.5 was allowed and predicting no change gives 0.70. A change of insulator was 0.69 eV off for electrons, against 0.64, and 0.87 for holes, against 0.92. Without silica, both were about twice as far off as predicting no change. Against internal photoemission, the conduction edges of insulators other than silica lay 0.5 eV too low on silicon, on average, and 0.5 eV too high on germanium. Barriers for holes were 0.7 eV too high on average, and Al₂O₃'s and HfO₂'s on silicon 0.9 to 2.3 eV too high. Nine of the alloy channels weren't compared, SiGe among them. The channel's gap, which the barrier for electrons subtracts, is unchecked, as are the density, the permittivity and the bonds.", "properties": {}}, "caveats": ["The potential feels no long-range field, and it sets where the ions near the interface end up, and so the interface's dipole. Melting eight pairs again in r²SCAN moved their mean barriers by up to 0.7 eV, and the standard errors leave that out.", "A stack has a gap if r²SCAN gives it over 0.3 eV at its one k-point. The others are averaged in, and the mean is unsound if they are the majority.", "By our own rule, a cell is partly crystallised if its cations' strongest Bragg peak is over half a perfect crystal's. Glassy ones have 0.15 to 0.4 of it, and some lie between.", "The hybrid's gaps of these glasses can miss those of real films by about 2 eV either way. Silica's is 9.9 eV against a measured 8.9 (Afanas'ev and Stesmans, 2000)."], "this_stack": {"electron_barrier_ev": 1.431, "hole_barrier_ev": 3.079, "r2scan_gap_at_one_k_point_ev": 1.756}, "mean_of_all_stacks": {"electron_barrier_ev": 1.449, "hole_barrier_ev": 3.064, "percent_with_a_gap": 100.0}, "partly_crystallised": false, "strongest_bragg_peak_of_the_cations": 0.232, "mean_atom_of_the_channel_faces": {"bonds_to_insulator_anions": 2.0, "bonds_to_insulator_cations": 0.062, "bonds_along_the_face": 0.0, "share_with_under_four_bonds": 0.0}, "largest_force_left_ev_angstrom": 0.046, "quench_ps": 14.1, "structure_from_learned_potential": {"lattice_angstrom": [[11.336, 0.0, 0.0], [0.0, 11.336, 0.0], [0.0, 0.0, 32.911]], "sites_fractional": [["Ga", 0.982, 0.9859, 0.4267], ["Ga", 0.2675, 0.2993, 0.4333], ["Ga", 0.0163, 0.4974, 0.4295], ["Ga", 0.232, 0.7034, 0.431], ["Ga", 0.5152, 0.0079, 0.4265], ["Ga", 0.7416, 0.2012, 0.4364], ["Ga", 0.4881, 0.4989, 0.4297], ["Ga", 0.7572, 0.7916, 0.4346], ["As", 0.1291, 0.3779, 0.3825], ["As", 0.3721, 0.137, 0.3936], ["As", 0.1277, 0.8638, 0.3926], ["As", 0.3751, 0.6208, 0.3825], ["As", 0.6305, 0.3653, 0.3963], ["As", 0.8735, 0.1214, 0.3833], ["As", 0.6277, 0.8779, 0.3824], ["As", 0.8705, 0.6299, 0.396], ["Ga", 0.0006, 0.2501, 0.3431], ["Ga", 0.2506, 0.0012, 0.3484], ["Ga", 0.9973, 0.7469, 0.3473], ["Ga", 0.2507, 0.5007, 0.3409], ["Ga", 0.5018, 0.2518, 0.3475], ["Ga", 0.7506, 0.0006, 0.341], ["Ga", 0.5001, 0.7503, 0.3427], ["Ga", 0.7499, 0.4993, 0.3495], ["As", 0.125, 0.125, 0.3014], ["As", 0.375, 0.375, 0.3014], ["As", 0.125, 0.625, 0.3014], ["As", 0.375, 0.875, 0.3014], ["As", 0.625, 0.125, 0.3014], ["As", 0.875, 0.375, 0.3014], ["As", 0.625, 0.625, 0.3014], ["As", 0.875, 0.875, 0.3014], ["Ga", 0.0, 0.0, 0.2583], ["Ga", 0.25, 0.25, 0.2583], ["Ga", 0.0, 0.5, 0.2583], ["Ga", 0.25, 0.75, 0.2583], ["Ga", 0.5, 0.0, 0.2583], ["Ga", 0.75, 0.25, 0.2583], ["Ga", 0.5, 0.5, 0.2583], ["Ga", 0.75, 0.75, 0.2583], ["As", 0.125, 0.375, 0.2153], ["As", 0.375, 0.125, 0.2153], ["As", 0.125, 0.875, 0.2153], ["As", 0.375, 0.625, 0.2153], ["As", 0.625, 0.375, 0.2153], ["As", 0.875, 0.125, 0.2153], ["As", 0.625, 0.875, 0.2153], ["As", 0.875, 0.625, 0.2153], ["Ga", 0.0, 0.25, 0.1722], ["Ga", 0.25, 0.0, 0.1722], ["Ga", 0.0, 0.75, 0.1722], ["Ga", 0.25, 0.5, 0.1722], ["Ga", 0.5, 0.25, 0.1722], ["Ga", 0.75, 0.0, 0.1722], ["Ga", 0.5, 0.75, 0.1722], ["Ga", 0.75, 0.5, 0.1722], ["As", 0.125, 0.125, 0.1292], ["As", 0.375, 0.375, 0.1292], ["As", 0.125, 0.625, 0.1292], ["As", 0.375, 0.875, 0.1292], ["As", 0.625, 0.125, 0.1292], ["As", 0.875, 0.375, 0.1292], ["As", 0.625, 0.625, 0.1292], ["As", 0.875, 0.875, 0.1292], ["Ga", 0.0041, 0.9957, 0.0853], ["Ga", 0.2549, 0.2496, 0.0865], ["Ga", 0.9971, 0.5007, 0.0872], ["Ga", 0.2511, 0.7541, 0.0827], ["Ga", 0.4963, 0.0013, 0.0865], ["Ga", 0.7488, 0.2569, 0.0865], ["Ga", 0.4942, 0.5032, 0.0849], ["Ga", 0.7516, 0.7517, 0.0866], ["As", 0.1337, 0.3843, 0.0471], ["As", 0.3778, 0.1266, 0.0419], ["As", 0.1298, 0.8843, 0.0374], ["As", 0.3741, 0.6265, 0.0379], ["As", 0.6262, 0.3836, 0.0429], ["As", 0.8787, 0.1306, 0.0451], ["As", 0.6251, 0.8794, 0.0441], ["As", 0.8762, 0.6274, 0.0444], ["Ga", 0.0231, 0.2454, 0.0081], ["Ga", 0.2378, 0.0356, 0.993], ["Ga", 0.0232, 0.7257, 0.0013], ["Ga", 0.2247, 0.5178, 0.9956], ["Ga", 0.5261, 0.2347, 0.0026], ["Ga", 0.7334, 0.026, 0.0058], ["Ga", 0.5174, 0.7456, 0.9993], ["Ga", 0.7248, 0.5368, 0.0019], ["O", 0.5799, 0.7669, 0.8023], ["Sc", 0.2744, 0.3646, 0.8271], ["O", 0.4832, 0.3349, 0.6819], ["O", 0.1986, 0.3151, 0.6101], ["O", 0.9414, 0.2471, 0.6628], ["O", 0.6998, 0.3777, 0.7359], ["Sc", 0.6126, 0.9935, 0.7467], ["Ta", 0.4904, 0.7591, 0.4847], ["O", 0.7892, 0.9604, 0.7144], ["O", 0.3463, 0.9678, 0.8518], ["O", 0.9786, 0.6434, 0.7969], ["O", 0.3868, 0.1759, 0.6273], ["O", 0.7234, 0.15, 0.74], ["O", 0.7168, 0.3999, 0.6569], ["Ta", 0.5658, 0.4396, 0.8391], ["O", 0.8006, 0.268, 0.9017], ["Sc", 0.6147, 0.839, 0.5781], ["O", 0.1386, 0.2422, 0.8108], ["O", 0.5907, 0.815, 0.724], ["O", 0.3052, 0.7373, 0.8151], ["O", 0.0153, 0.8121, 0.6429], ["Sc", 0.5736, 0.6725, 0.9145], ["Ta", 0.0825, 0.3652, 0.5752], ["O", 0.2535, 0.4176, 0.9511], ["O", 0.1351, 0.1603, 0.9769], ["O", 0.509, 0.8116, 0.8718], ["O", 0.2731, 0.9382, 0.6303], ["O", 0.4025, 0.4627, 0.8513], ["O", 0.7291, 0.9619, 0.5543], ["O", 0.9498, 0.3728, 0.4592], ["O", 0.1429, 0.4754, 0.5418], ["O", 0.5296, 0.3087, 0.8814], ["O", 0.7969, 0.9905, 0.9544], ["O", 0.4578, 0.5396, 0.9256], ["Sc", 0.4318, 0.9408, 0.9123], ["O", 0.2902, 0.2064, 0.6978], ["Sc", 0.7902, 0.2721, 0.7799], ["O", 0.9175, 0.3738, 0.8143], ["O", 0.5944, 0.5948, 0.7004], ["O", 0.1169, 0.6198, 0.9772], ["Ta", 0.4074, 0.604, 0.5958], ["O", 0.8841, 0.1349, 0.8163], ["Sc", 0.188, 0.784, 0.6532], ["O", 0.2773, 0.2905, 0.887], ["Ta", 0.9943, 0.5195, 0.8311], ["O", 0.0532, 0.0918, 0.4611], ["O", 0.3845, 0.5522, 0.5435], ["O", 0.9892, 0.3383, 0.9611], ["Sc", 0.2605, 0.5323, 0.7285], ["O", 0.3094, 0.001, 0.9462], ["O", 0.107, 0.4852, 0.753], ["O", 0.5119, 0.1803, 0.7408], ["O", 0.9216, 0.2548, 0.7381], ["O", 0.7537, 0.6159, 0.757], ["Ta", 0.4109, 0.0152, 0.64], ["O", 0.4589, 0.2982, 0.958], ["O", 0.6324, 0.6469, 0.976], ["Sc", 0.708, 0.1199, 0.9192], ["Sc", 0.0116, 0.6359, 0.7335], ["Sc", 0.5341, 0.1589, 0.8401], ["O", 0.8629, 0.9084, 0.4558], ["O", 0.2403, 0.0735, 0.7646], ["Sc", 0.7628, 0.5298, 0.7011], ["O", 0.6409, 0.1385, 0.9781], ["O", 0.6346, 0.0833, 0.4566], ["Ta", 0.8691, 0.1118, 0.7024], ["Ta", 0.6216, 0.27, 0.7033], ["O", 0.5397, 0.9816, 0.6053], ["Ta", 0.0048, 0.2315, 0.8412], ["Sc", 0.6153, 0.7391, 0.6648], ["Ta", 0.0093, 0.2352, 0.4844], ["O", 0.5598, 0.6768, 0.6068], ["O", 0.0166, 0.0561, 0.7156], ["O", 0.3169, 0.3612, 0.7638], ["Sc", 0.7496, 0.9956, 0.4954], ["O", 0.0768, 0.9526, 0.804], ["Ta", 0.3299, 0.3226, 0.6527], ["O", 0.1375, 0.5823, 0.4551], ["Sc", 0.6724, 0.8884, 0.8453], ["Ta", 0.8838, 0.3977, 0.9206], ["Ta", 0.8545, 0.8633, 0.9199], ["Ta", 0.4197, 0.8383, 0.8205], ["Sc", 0.737, 0.0397, 0.6127], ["O", 0.0303, 0.3273, 0.8873], ["O", 0.2737, 0.683, 0.6109], ["O", 0.6079, 0.0193, 0.8089], ["O", 0.4307, 0.9211, 0.7678], ["Ta", 0.8283, 0.31, 0.628], ["O", 0.8803, 0.0184, 0.649], ["O", 0.1686, 0.2908, 0.4777], ["O", 0.165, 0.655, 0.7008], ["O", 0.6616, 0.8218, 0.4807], ["O", 0.8008, 0.0014, 0.8785], ["O", 0.4881, 0.8078, 0.9489], ["O", 0.546, 0.5171, 0.7878], ["Sc", 0.2673, 0.5252, 0.498], ["O", 0.9814, 0.8164, 0.7223], ["O", 0.9774, 0.8624, 0.8805], ["O", 0.4883, 0.7858, 0.54], ["O", 0.2181, 0.4115, 0.6842], ["O", 0.9256, 0.7806, 0.9606], ["O", 0.7812, 0.468, 0.9553], ["O", 0.4406, 0.8948, 0.4573], ["O", 0.3934, 0.4618, 0.6245], ["O", 0.0633, 0.0924, 0.8661], ["O", 0.644, 0.2966, 0.8166], ["O", 0.9175, 0.528, 0.8832], ["Ta", 0.8818, 0.8472, 0.6737], ["O", 0.565, 0.0564, 0.8918], ["O", 0.939, 0.413, 0.6004], ["Sc", 0.1096, 0.9401, 0.7431], ["O", 0.71, 0.1745, 0.6643], ["O", 0.5502, 0.6151, 0.4625], ["Ta", 0.3458, 0.2005, 0.7511], ["O", 0.8232, 0.8792, 0.8106], ["O", 0.6431, 0.5464, 0.87], ["O", 0.0263, 0.2413, 0.5431], ["O", 0.2426, 0.8712, 0.7096], ["O", 0.8374, 0.1686, 0.4828], ["O", 0.7802, 0.2048, 0.5895], ["Ta", 0.5967, 0.6525, 0.7577], ["Sc", 0.0399, 0.3685, 0.7123], ["Sc", 0.1552, 0.2836, 0.9312], ["O", 0.3254, 0.6938, 0.4783], ["O", 0.3733, 0.1928, 0.8151], ["O", 0.4368, 0.7911, 0.6631], ["O", 0.3618, 0.4216, 0.4567], ["O", 0.721, 0.8608, 0.6324], ["O", 0.4701, 0.0001, 0.6935], ["Sc", 0.2209, 0.0705, 0.8259], ["O", 0.801, 0.6999, 0.6781], ["O", 0.4011, 0.6724, 0.7396], ["Ta", 0.9357, 0.9657, 0.836], ["Ta", 0.4027, 0.8268, 0.7177], ["Ta", 0.4042, 0.3886, 0.9156], ["O", 0.7294, 0.7791, 0.8989], ["O", 0.9372, 0.5009, 0.7002], ["O", 0.1497, 0.4886, 0.8382]]}, "structure_after_r2scan": {"lattice_angstrom": [[11.336, 0.0, 0.0], [0.0, 11.336, 0.0], [0.0, 0.0, 32.911]], "sites_fractional": [["Ga", 0.9787, 0.9834, 0.4264], ["Ga", 0.2638, 0.2967, 0.4331], ["Ga", 0.0103, 0.4932, 0.4285], ["Ga", 0.2265, 0.697, 0.4312], ["Ga", 0.5114, 0.004, 0.4257], ["Ga", 0.7382, 0.196, 0.4366], ["Ga", 0.4842, 0.4946, 0.4291], ["Ga", 0.7545, 0.79, 0.4341], ["As", 0.1271, 0.3757, 0.3821], ["As", 0.3694, 0.1354, 0.3937], ["As", 0.1257, 0.8607, 0.3931], ["As", 0.3717, 0.6191, 0.3825], ["As", 0.6286, 0.362, 0.3966], ["As", 0.8703, 0.1195, 0.3832], ["As", 0.6263, 0.8758, 0.3819], ["As", 0.8676, 0.6288, 0.3958], ["Ga", 0.9985, 0.2479, 0.3431], ["Ga", 0.2488, 0.9991, 0.3484], ["Ga", 0.9961, 0.7456, 0.3471], ["Ga", 0.2489, 0.4988, 0.3406], ["Ga", 0.5002, 0.2501, 0.3474], ["Ga", 0.7488, 0.9989, 0.3407], ["Ga", 0.4979, 0.7481, 0.3428], ["Ga", 0.7478, 0.4974, 0.3493], ["As", 0.125, 0.125, 0.3014], ["As", 0.375, 0.375, 0.3014], ["As", 0.125, 0.625, 0.3014], ["As", 0.375, 0.875, 0.3014], ["As", 0.625, 0.125, 0.3014], ["As", 0.875, 0.375, 0.3014], ["As", 0.625, 0.625, 0.3014], ["As", 0.875, 0.875, 0.3014], ["Ga", 0.0, 0.0, 0.2583], ["Ga", 0.25, 0.25, 0.2583], ["Ga", 0.0, 0.5, 0.2583], ["Ga", 0.25, 0.75, 0.2583], ["Ga", 0.5, 0.0, 0.2583], ["Ga", 0.75, 0.25, 0.2583], ["Ga", 0.5, 0.5, 0.2583], ["Ga", 0.75, 0.75, 0.2583], ["As", 0.125, 0.375, 0.2153], ["As", 0.375, 0.125, 0.2153], ["As", 0.125, 0.875, 0.2153], ["As", 0.375, 0.625, 0.2153], ["As", 0.625, 0.375, 0.2153], ["As", 0.875, 0.125, 0.2153], ["As", 0.625, 0.875, 0.2153], ["As", 0.875, 0.625, 0.2153], ["Ga", 0.0, 0.25, 0.1722], ["Ga", 0.25, 0.0, 0.1722], ["Ga", 0.0, 0.75, 0.1722], ["Ga", 0.25, 0.5, 0.1722], ["Ga", 0.5, 0.25, 0.1722], ["Ga", 0.75, 0.0, 0.1722], ["Ga", 0.5, 0.75, 0.1722], ["Ga", 0.75, 0.5, 0.1722], ["As", 0.125, 0.125, 0.1292], ["As", 0.375, 0.375, 0.1292], ["As", 0.125, 0.625, 0.1292], ["As", 0.375, 0.875, 0.1292], ["As", 0.625, 0.125, 0.1292], ["As", 0.875, 0.375, 0.1292], ["As", 0.625, 0.625, 0.1292], ["As", 0.875, 0.875, 0.1292], ["Ga", 0.0043, 0.9953, 0.0853], ["Ga", 0.2546, 0.2493, 0.0866], ["Ga", 0.9976, 0.5001, 0.0873], ["Ga", 0.2513, 0.7525, 0.0829], ["Ga", 0.4972, 0.9997, 0.0865], ["Ga", 0.7492, 0.2555, 0.0866], ["Ga", 0.4962, 0.5011, 0.0847], ["Ga", 0.752, 0.7503, 0.0864], ["As", 0.1315, 0.3818, 0.0468], ["As", 0.3761, 0.1239, 0.0424], ["As", 0.1285, 0.8815, 0.0376], ["As", 0.3724, 0.6218, 0.0384], ["As", 0.6281, 0.3802, 0.0422], ["As", 0.8763, 0.1278, 0.0449], ["As", 0.6243, 0.8759, 0.0437], ["As", 0.8752, 0.624, 0.0439], ["Ga", 0.0175, 0.2449, 0.0079], ["Ga", 0.2352, 0.0325, 0.9939], ["Ga", 0.022, 0.7226, 0.0014], ["Ga", 0.2223, 0.5143, 0.9957], ["Ga", 0.526, 0.2291, 0.0034], ["Ga", 0.7326, 0.0216, 0.0052], ["Ga", 0.5156, 0.7396, 1.0], ["Ga", 0.7279, 0.5307, 1.0], ["O", 0.5687, 0.7503, 0.8021], ["Sc", 0.2656, 0.3465, 0.8299], ["O", 0.4623, 0.3186, 0.6835], ["O", 0.1769, 0.3011, 0.6133], ["O", 0.918, 0.2314, 0.6608], ["O", 0.6853, 0.3603, 0.7337], ["Sc", 0.5946, 0.9754, 0.7469], ["Ta", 0.4833, 0.7532, 0.4826], ["O", 0.7692, 0.944, 0.7121], ["O", 0.3279, 0.9402, 0.8523], ["O", 0.9717, 0.6402, 0.7961], ["O", 0.3633, 0.1539, 0.6323], ["O", 0.7051, 0.1315, 0.7396], ["O", 0.6981, 0.391, 0.6527], ["Ta", 0.5596, 0.4241, 0.8398], ["O", 0.7941, 0.2571, 0.9013], ["Sc", 0.598, 0.826, 0.5774], ["O", 0.1294, 0.2225, 0.8114], ["O", 0.5726, 0.7971, 0.7245], ["O", 0.3012, 0.7019, 0.8169], ["O", 0.9956, 0.7975, 0.6409], ["Sc", 0.5695, 0.6615, 0.9159], ["Ta", 0.0684, 0.3547, 0.5754], ["O", 0.2497, 0.4125, 0.9512], ["O", 0.1302, 0.1558, 0.9782], ["O", 0.5005, 0.7941, 0.8723], ["O", 0.2517, 0.9187, 0.6313], ["O", 0.3973, 0.4467, 0.8521], ["O", 0.7091, 0.9514, 0.5544], ["O", 0.9435, 0.368, 0.4578], ["O", 0.1307, 0.4663, 0.5432], ["O", 0.523, 0.2923, 0.8818], ["O", 0.7934, 0.9856, 0.9536], ["O", 0.4536, 0.5299, 0.9262], ["Sc", 0.4204, 0.9256, 0.9124], ["O", 0.2633, 0.1943, 0.7008], ["Sc", 0.7785, 0.2522, 0.7798], ["O", 0.9086, 0.3497, 0.8119], ["O", 0.579, 0.581, 0.701], ["O", 0.119, 0.6201, 0.9772], ["Ta", 0.3881, 0.583, 0.5975], ["O", 0.8728, 0.1155, 0.8142], ["Sc", 0.1658, 0.7662, 0.6538], ["O", 0.272, 0.2796, 0.889], ["Ta", 0.9958, 0.5007, 0.8221], ["O", 0.054, 0.0923, 0.4589], ["O", 0.369, 0.5403, 0.5445], ["O", 0.9851, 0.3359, 0.9601], ["Sc", 0.2331, 0.5191, 0.7333], ["O", 0.3069, 0.9984, 0.9469], ["O", 0.0692, 0.4647, 0.758], ["O", 0.4923, 0.167, 0.7432], ["O", 0.9029, 0.2367, 0.7357], ["O", 0.749, 0.6027, 0.7548], ["Ta", 0.3917, 0.9908, 0.6425], ["O", 0.4558, 0.2915, 0.959], ["O", 0.6299, 0.6405, 0.9767], ["Sc", 0.6993, 0.11, 0.9186], ["Sc", 0.9784, 0.6256, 0.7333], ["Sc", 0.5214, 0.1448, 0.84], ["O", 0.8593, 0.9062, 0.4558], ["O", 0.2238, 0.0542, 0.7645], ["Sc", 0.7444, 0.5104, 0.6974], ["O", 0.6366, 0.1311, 0.9776], ["O", 0.6306, 0.0788, 0.4564], ["Ta", 0.8487, 0.0972, 0.7003], ["Ta", 0.5996, 0.2512, 0.7044], ["O", 0.5208, 0.9669, 0.6068], ["Ta", 0.9932, 0.2129, 0.8407], ["Sc", 0.5976, 0.7257, 0.6645], ["Ta", 0.0052, 0.2318, 0.483], ["O", 0.5371, 0.6623, 0.6078], ["O", 0.9956, 0.0391, 0.713], ["O", 0.298, 0.3472, 0.7663], ["Sc", 0.7419, 0.9888, 0.4952], ["O", 0.0617, 0.9296, 0.8018], ["Ta", 0.3066, 0.3044, 0.655], ["O", 0.1303, 0.5777, 0.455], ["Sc", 0.6577, 0.8816, 0.8476], ["Ta", 0.8805, 0.389, 0.9172], ["Ta", 0.8473, 0.8538, 0.9201], ["Ta", 0.4069, 0.8116, 0.822], ["Sc", 0.7128, 0.0286, 0.6113], ["O", 0.0255, 0.3047, 0.8869], ["O", 0.2555, 0.6609, 0.6143], ["O", 0.5909, 0.0046, 0.808], ["O", 0.4101, 0.8965, 0.7694], ["Ta", 0.8087, 0.2982, 0.6254], ["O", 0.8585, 0.0046, 0.6467], ["O", 0.1647, 0.2955, 0.4778], ["O", 0.1366, 0.6369, 0.7044], ["O", 0.6563, 0.8189, 0.4796], ["O", 0.7918, 0.99, 0.8777], ["O", 0.481, 0.7967, 0.9492], ["O", 0.5413, 0.5022, 0.7879], ["Sc", 0.255, 0.5122, 0.4974], ["O", 0.9597, 0.8037, 0.72], ["O", 0.964, 0.8452, 0.8787], ["O", 0.4789, 0.7775, 0.5378], ["O", 0.1996, 0.4005, 0.6879], ["O", 0.9216, 0.7754, 0.9609], ["O", 0.7832, 0.4685, 0.9519], ["O", 0.434, 0.8884, 0.4548], ["O", 0.3757, 0.4391, 0.6252], ["O", 0.0499, 0.0692, 0.8638], ["O", 0.633, 0.2797, 0.8159], ["O", 0.9172, 0.503, 0.875], ["Ta", 0.8609, 0.8338, 0.671], ["O", 0.5585, 0.0361, 0.8899], ["O", 0.9211, 0.3997, 0.5985], ["Sc", 0.0904, 0.925, 0.7414], ["O", 0.6885, 0.1624, 0.664], ["O", 0.548, 0.611, 0.4615], ["Ta", 0.3258, 0.1861, 0.7532], ["O", 0.8031, 0.8641, 0.8105], ["O", 0.6379, 0.5304, 0.8702], ["O", 0.0199, 0.2319, 0.5417], ["O", 0.2247, 0.8505, 0.7097], ["O", 0.8345, 0.1625, 0.4825], ["O", 0.7573, 0.1915, 0.588], ["Ta", 0.5921, 0.6367, 0.758], ["Sc", 0.019, 0.3526, 0.7116], ["Sc", 0.1485, 0.277, 0.9326], ["O", 0.3205, 0.6838, 0.4782], ["O", 0.3573, 0.1713, 0.8163], ["O", 0.4226, 0.7887, 0.6633], ["O", 0.3585, 0.4178, 0.4563], ["O", 0.7042, 0.8443, 0.6312], ["O", 0.4504, 0.9873, 0.6967], ["Sc", 0.2044, 0.0447, 0.8258], ["O", 0.7831, 0.6842, 0.6763], ["O", 0.3764, 0.6508, 0.7371], ["Ta", 0.9214, 0.9471, 0.8343], ["Ta", 0.3843, 0.8071, 0.7192], ["Ta", 0.3986, 0.3794, 0.9169], ["O", 0.72, 0.7701, 0.9003], ["O", 0.9182, 0.484, 0.698], ["O", 0.1483, 0.4769, 0.8365]]}, "definitions": "The barrier for holes is the channel's valence edge less the insulator's, and that for electrons is the insulator's conduction edge less the channel's. By our own rule, the glass's valence edge passes over one filled level for every 20 anions, which in oxides usually puts it 0.2 to 0.7 eV under the highest, and with nitrogen can put it further. Its conduction edge passes over up to as many empty levels that are spread over fewer than ten atoms.", "run_times": ["r²SCAN and HSE06 on the channel's crystal in our DFT code (8 atoms): 46 s on 16 vCPUs (Intel Xeon).", "melt, quench and vibrations of the glass with PET-MAD, 6 runs (102 atoms): 1,487 to 1,581 s each on 4 vCPUs (AMD EPYC).", "r²SCAN relaxation of the glass in our DFT code, 6 runs (102 atoms): 207 to 460 s each on 16 vCPUs (AMD EPYC).", "levels of the glass in our DFT code, once with HSE06 and twice with dielectric-dependent PBE0, 6 runs (102 atoms): 228 to 411 s each on 16 vCPUs (AMD EPYC).", "melt and quench of the insulator on the channel with PET-MAD, 10 runs (226 atoms): 925 to 1,587 s each on 16 vCPUs (AMD EPYC, Intel Xeon).", "r²SCAN relaxation of the stack in our DFT code, 10 runs (226 atoms): 257 to 800 s each on 16 vCPUs (AMD EPYC, Intel Xeon)."]}